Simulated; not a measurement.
{"formula": "ThAuSi", "space_group": "P-6m2", "property": "surface energy and work function", "of": {"face": "(1 0 -1 0)", "terminations": ["Au, with Si at 1.24 Å beneath it as cut", "Th, with Si at 1.24 Å beneath it as cut"]}, "method": {"name": "r²SCAN on a slab", "program": "dft", "known_error": "In our r²SCAN tests, work functions were 0.2 eV too low on average and up to 0.7 (37 faces of 16 crystals), and five elements' mean surface energies within 21% of measurement; compounds' are untested."}, "notes": ["The surface stress is rough: in our test on one face of a metal, it went from 0.8 to 1.9 N/m with the mesh and the thickness.", "The cut breaks 22.2 Th–Au (3.25 Å), 11.1 Th–Si (3.25 Å) and 5.6 Au–Si (2.47 Å) bonds per nm², for the two new faces together.", "The slab's two sides differ, so its energy and stress are their means, and any pair of numbers is in the order of the terminations.", "The slab is bare and stoichiometric. A learned potential (PET-OMat) chose its cut and starting positions, from which r²SCAN relaxed it, with its middle held. A reconstruction may have been missed, and no other thickness was tried.", "The values leave out spin–orbit coupling."], "values": {"mean_surface_energy_J_per_m2": 1.65, "work_function_eV": [4.02, 2.67], "mean_tensile_surface_stress_averaged_over_directions_N_per_m": 0.2, "outer_atoms_move_out_from_slab_middle_A": [{"Au": -0.24}, {"Th": -0.33}]}, "structure": {"cell": {"a": 4.285, "c": 4.202}, "sites": [["Th", "1a", 0, 0, 0], ["Au", "1d", "1/3", "2/3", 0.5], ["Si", "1f", "2/3", "1/3", 0.5]], "relaxed_in": "r²SCAN", "starting_structure": "a measured one from the Crystallography Open Database", "slab": {"atoms": 24, "thickness_A": 14.8, "surface_cell": {"a": 4.2, "b": 8.57, "gamma": 90.0}}}, "ground_state": {"method": "r²SCAN", "program": "dft", "energy_above_hull_meV_per_atom": 0, "magnetic_order": "none"}, "notes_on_the_results": {"notes": ["Another cut of this face gives 1.61 J/m², as the mean of its two sides."]}, "run_times": {"this_property": ["The learned potential PET-OMat, first guess at the structure, which DFT may not use (3 atoms): 13 s on 4 vCPUs (AMD EPYC).", "The learned potential PET-OMat, screening and relaxations of candidate slabs, 3 runs (at most 112 atoms): from 15 s (1 face) to 71 s (12 faces) on 16 vCPUs (Intel Xeon), summing to 1.8 min.", "r²SCAN relaxation in a fixed cell (18 atoms, 81 k-points, cell with vacuum, 5 steps): 2.7 min on 4 vCPUs (Intel Xeon 6975P-C).", "r²SCAN relaxation in a fixed cell, 4 runs (cell with vacuum): from 30 s (12 atoms, 81 k-points, 7 steps) to 99 s (24 atoms, 45 k-points, 10 steps) on 16 vCPUs (Intel Xeon), summing to 4.5 min.", "r²SCAN single point, 4 runs: from 12 s (3 atoms, 2,704 k-points) to 3.2 min (18 atoms, 169 k-points, cell with vacuum) on 4 vCPUs (Intel Xeon), summing to 6.9 min.", "r²SCAN single point, 5 runs: from 20 s (6 atoms, 1,664 k-points) to 88 s (24 atoms, 91 k-points, cell with vacuum) on 16 vCPUs (Intel Xeon), summing to 4.5 min.", "Together these used 3.5 vCPU-hours.", "These runs were for 5 cuts of its faces together."]}}